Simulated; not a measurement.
{"formula": "ZnPtIrO6", "space_group": "P-31c", "property": "magnetic ordering temperature, exchange couplings and magnons", "method": {"name": "r²SCAN linear response, with a classical Monte Carlo", "program": "The DFT code and UppASD 6.0.2", "known_error": "On insulators it came within a fifth of the measured ordering temperature for 10 of 16 in our first test, but within a quarter for only 3 of 11 in a second, where it gave 0.5 to 5 times the measured one."}, "notes": ["These values belong to the calculated collinear order, which may well not be the real one, and another order would have others.", "The spins are turned slightly, with all the electrons free to relax, and the energy is mapped on E = −Σ J e·e over pairs of unit vectors, so a positive J favours parallel spins.", "The response is on a k-mesh of 64 points, with 372 empty bands and a smearing of 0.05 eV.", "The model leaves out anisotropy, which can hold a collinear order against a small gain.", "The Curie–Weiss temperature is much rougher than an ordering temperature, and can have the wrong sign where couplings compete.", "A coupling's neighbours are the number of such pairs that an atom of its first site has, on average.", "With the same couplings, quantum spins S would have mean-field and Curie–Weiss temperatures (S + 1)/S times as large as these classical ones.", "The values leave out spin–orbit coupling.", "The remaining notes are on the crystal's structure and ground state.", "The ground state's band edges weren't searched for again with spin–orbit coupling, so its gap with that may be too wide. The ground state's two gaps alone don't show whether spin–orbit coupling has inverted the bands.", "With spin–orbit coupling a gap in r²SCAN is usually too narrow, unless the bands are inverted, so it needn't be nearer the real one than the gap without.", "The magnetic orders were compared without spin–orbit coupling, which is strong on Ir, and can change which is lowest.", "r²SCAN can choose the wrong magnetic order, or give one to a crystal that really has none."], "caution": "Some of these results are doubtful; see the notes after them.", "values": {"neel_temperature_K": null, "mean_field_temperature_K": null, "curie_weiss_temperature_K": -153, "model_keeps_the_order": false, "magnon_bandwidth_meV": null, "mean_spins_with_what_they_induce_μB": {"Ir": 2.79}, "chief_couplings": [{"pair": "Ir–Ir", "distance_Å": 5.12, "neighbours": 4, "spins": "opposed", "J_meV": -7.54}, {"pair": "Ir–Ir", "distance_Å": 5.12, "neighbours": 2, "spins": "parallel", "J_meV": -2.52}, {"pair": "Ir–Ir", "distance_Å": 5.28, "neighbours": 2, "spins": "opposed", "J_meV": -0.44}, {"pair": "Ir–Ir", "distance_Å": 5.28, "neighbours": 2, "spins": "parallel", "J_meV": 0.36}, {"pair": "Ir–Ir", "distance_Å": 5.28, "neighbours": 2, "spins": "opposed", "J_meV": -0.11}, {"pair": "Ir–Ir", "distance_Å": 7.35, "neighbours": 4, "spins": "parallel", "J_meV": -0.39}, {"pair": "Ir–Ir", "distance_Å": 7.35, "neighbours": 2, "spins": "parallel", "J_meV": 0.32}, {"pair": "Ir–Ir", "distance_Å": 8.86, "neighbours": 2, "spins": "parallel", "J_meV": -0.47}, {"pair": "Ir–Ir", "distance_Å": 8.86, "neighbours": 4, "spins": "opposed", "J_meV": 0.06}, {"pair": "Ir–Ir", "distance_Å": 8.96, "neighbours": 6, "spins": "67% opposed", "J_meV": -0.23}, {"pair": "Ir–Ir", "distance_Å": 8.96, "neighbours": 2, "spins": "parallel", "J_meV": -0.14}, {"pair": "Ir–Ir", "distance_Å": 8.96, "neighbours": 4, "spins": "opposed", "J_meV": -0.06}]}, "structure": {"cell": {"a": 5.116, "c": 8.757}, "sites": [["Zn", "2b", 0, 0, 0], ["Pt", "2c", "1/3", "2/3", 0.25], ["Ir", "2d", "2/3", "1/3", 0.25], ["O", "12i", 0.0088, 0.3548, 0.6299]], "relaxed_in": "r²SCAN", "starting_structure": "a calculated one from the Alexandria database"}, "ground_state": {"method": "r²SCAN", "program": "dft", "energy_above_hull_meV_per_atom": 95, "magnetic_order": "antiferromagnetic", "kind_of_order_is_decided_in_this_method": false}, "notes_on_the_results": {"notes": ["In this calculation it is an insulator, with a gap of 0.36 eV. That is judged on a k-mesh, between whose points so narrow a gap may close. The moment on O (0.19 μB) counts as induced, and not as a spin.", "All of one atom's couplings add up to: Ir +24.2 meV. In such a sum each counts as positive where it favours this order. The model fades them out between 7 and 14 Å, and each sum is of the faded ones, though the chief couplings are given whole. Pairs that the crystal's symmetry relates have different couplings in this order, which no Heisenberg model on a rigid lattice would give. One cause may be that the order strains the cell, so that the pairs' lengths differ from those listed by up to 0.03 Å. The couplings are therefore averaged, and then add up to: Ir +10.7 meV. In the model, parallel spins lie 25 meV per spin above this order, with the structure held.", "Cooled in UppASD, the model ends in a spiral or canted state, 3.5 meV per spin below this order. That gain is 39.5% of the cooled state's energy. In that state the Ir–Ir pairs at 5.12 Å that are parallel in this order have a mean cosine of −0.50, and the Ir–Ir pairs at 5.12 Å that are opposed in this order have a mean cosine of −0.50. That is for the averaged couplings. With those that were calculated, a small turn lowers this order's energy.", "In a classical Monte Carlo (UppASD) the cooled state orders at 24 K, against 68 K in mean field. Since that state isn't the collinear order that was calculated, neither of its temperatures is given as a value. Couplings from small turns may not hold so far from the calculated order, so they suggest only that turning some spins would lower it. In one direction the order has next to no stiffness, so the Monte Carlo's figure depends much on the shape of the sample that was simulated, and isn't given as a value.", "In our tests this response put near neighbours' couplings up to about 4 meV too far in favour of the order that it started from. With couplings as weak as these, that can decide whether the order is stable, and raise its temperature and its magnons' energies and speeds.", "The remaining notes are on the crystal's structure and ground state.", "The magnetic order is undecided, since the states that were compared may fill their orbitals differently.", "In its magnetic order, a distortion strains the crystal by up to 0.3%, which is averaged out in the structure that is given.", "Without a U, the gap in r²SCAN of a compound with moments on an open d shell can be several times too narrow."]}, "run_times": {"this_property": ["r²SCAN single point (36 atoms, 45 k-points, spin-polarised, light settings): 13 s on 16 vCPUs (AMD EPYC).", "r²SCAN single point with exchange couplings (36 atoms, 64 k-points, spin-polarised): 19 min on 16 vCPUs (AMD EPYC).", "UppASD, classical Heisenberg Monte Carlo temperature scan with the model's ground state (4 spins and 256 couplings per cell, supercells of some thousands of spins): 88 s on 16 vCPUs (AMD EPYC).", "Together these used 5.4 vCPU-hours."]}}